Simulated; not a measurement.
{"formula": "LiOH·H2O", "space_group": "C2/m", "property": "spin–orbit splittings at the band edges", "method": {"name": "r²SCAN with spin–orbit coupling", "program": "dft", "known_error": "In our tests on 11 semiconductors with no atom heavier than tellurium, r²SCAN's split-off energies were typically 5% under the measured ones (in Carrier and Wei, arXiv:cond-mat/0403409), while its gaps are usually too narrow, and its spin splittings have had only one test against measurement (Sakano et al., arXiv:1205.3005)."}, "notes": ["The bands, and so the gap, were made self-consistent with spin–orbit coupling, with no atom moved.", "The crystal has an inversion, which with time reversal keeps every level twofold, so no band's spins are split.", "Coordinates of k are in the reciprocal axes of the conventional cell.", "The remaining notes are on the crystal's structure and ground state.", "The gap in r²SCAN+rVV10 is typically 20 to 30% too narrow, by our tests."], "caution": "The crystal's structure or ground state is in some doubt; see the notes after the results.", "structure": {"cell": {"a": 7.25, "b": 8.208, "c": 3.127, "beta": 109.18}, "sites": [["Li", "4g", 0, 0.1524, 0], ["O", "4h", 0, 0.2934, 0.5], ["O", "4i", 0.2158, 0, 0.0976], ["H", "4i", 0.2396, 0, 0.8108], ["H", "8j", 0.1127, 0.3686, 0.6457]], "relaxed_in": "r²SCAN+rVV10", "starting_structure": "a measured one from the Crystallography Open Database"}, "values": {"r²SCAN_gap_without_the_coupling_eV": 5.56, "r²SCAN_gap_with_the_coupling_eV": 5.56, "valence_top_at": "zone-boundary point k = (1, 0, −0.5)", "conduction_bottom_at": "Γ", "valence_spin_splitting_meV": 0, "valence_spin_splitting_coefficient_α_eV_Å": 0, "conduction_spin_splitting_meV": 0, "conduction_spin_splitting_coefficient_α_eV_Å": 0}, "ground_state": {"method": "r²SCAN+rVV10", "program": "dft", "energy_above_hull_meV_per_atom": 0, "magnetic_order": "none"}, "notes_on_the_results": {"notes": ["Without the coupling, neither edge is a threefold level that lies clear of the other bands, so no split-off energy is given.", "The remaining notes are on the crystal's structure and ground state.", "Learned potentials relaxed some other structures of this formula and put them higher, and DFT didn't calculate them, so one may still be lower."]}, "run_times": {"this_property": ["r²SCAN single point, 2 runs (12 atoms): 5 s (112 k-points) and 10 s (432 k-points) on 4 vCPUs (AMD EPYC).", "r²SCAN single point with band energies (12 atoms, 112 k-points, bands at 209 k-points): 7 s on 16 vCPUs (AMD EPYC).", "r²SCAN single point with band energies (12 atoms, 112 k-points, bands at 20 k-points): 6 s on 4 vCPUs (AMD EPYC).", "r²SCAN+SOC single point with band energies (12 atoms, 112 k-points, with a search for the band edges over many further k-points): 6 s on 16 vCPUs (AMD EPYC).", "Together these used 4.9 vCPU-minutes."]}}